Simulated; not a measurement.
{"film": "amorphous Al₂SiO₅", "guest": "Cd", "method": "Plane-wave PAW DFT in our DFT code, at Γ, in fixed periodic cells with one added atom of the guest. Many starts were proposed by a learned potential, and r²SCAN found every structure here, with a cutoff of 330 eV, coarse grids and a held total spin. Energies are single points at those structures, with a free spin and the program's search for lower electronic states, in r²SCAN, r²SCAN+rVV10 and PBEsol at 570 eV, and in HSE06 and DD-PBE0 at 510 eV. (The cutoffs are smooth, and the program's warnings quote their upper ends, 10% higher.) Another method may prefer another site, spin or path than r²SCAN's. DD-PBE0 is PBE0 with 1/ε∞ of exact exchange, here 0.39. A full shell with a wide gap was tested for a magnetic state only in r²SCAN. There is no spin–orbit coupling, and no thermal or zero-point term. A cell's highest filled and lowest empty Kohn–Sham levels are given where they lie at the guest, shifted for its images, which can put them outside the gap.", "cells": "The film is modelled by 6 periodic cells, with no surface, which were chosen from 8 for a low energy, a wide gap and few dangling bonds. First the learned potential PET-MAD-S 1.6 quenched them from the melt at a median rate of about 70 K/ps, with springs to keep hot anions from pairing. r²SCAN, in an earlier build of our DFT code, then aged each by keeping whichever of over 100 local disturbances lowered it, and r²SCAN+rVV10 relaxed it to zero stress. This record uses 2 of them.", "check_against_measurements": "We found no measured energy of solution or charge level to check these against. Ten ions' bonds in silica, two silicate glasses and As₂Se₃ were a mean of 3.7% from those in X-ray absorption, and mostly too long, which missed our mark of 3%. The measured ions have compensating charges nearby, which these lack, and six are in a glass of another composition.", "known_errors": "Cells scatter by a median 0.14 eV, and in 10 trials another seed's first search moved the stablest energy by a mean of 0.15 eV (each about 6% of a typical one), and at worst by 0.65 eV. In cells four times as large, 9 energies at charge +1 moved by a mean of 0.02 eV (about 1%), 16 at +2 by 0.10 eV (2%), and 10 at higher charges by 0.25 eV (5%), and at worst by 0.53 eV. About a tenth of charged sites have a potential that is centred away from the guest, and can be further off. VASP's r²SCAN, at the same structures, differed from 21 energies of solution by a mean of 0.04 eV (1.5%). A search twice as hard found a site over 0.1 eV lower for 16 of 81 charges, and ended that much higher for 3. Real films have rarer and deeper sites, and other defects, than a few small cells do, and their density may differ.", "film_alone": {"atoms_in_a_cell": {"Al": 28, "O": 70, "Si": 14}, "density_g_per_cm3": 2.85, "r²SCAN_permittivity_at_Γ_as_a_median_of_three_cells": {"static": 6.53, "optical": 2.55}, "gap_at_Γ_eV": {"r²SCAN": 4.64, "r²SCAN+rVV10": 4.55, "PBEsol": 3.92, "HSE06": 5.75, "DD-PBE0": 7.94}}, "definitions": "An energy of solution is that of moving one atom from its own crystal (hcp Cd, relaxed in each semilocal method on a dense mesh), or from the vacuum, to the lowest site found in a cell. Any electrons go to or from the middle of that method's gap. A real contact sets another Fermi level, and each eV higher adds the charge × 1 eV, so a negative energy needn't mean that the metal dissolves. A charge is the whole cell's, and needn't be the guest's oxidation state. Its images are corrected by Kumagai and Oba's scheme. Charges from 0 to +2 were tried. A learned potential relaxed over 100 starts in a cell, in its voids and its bonds, and at each charge r²SCAN relaxed the lowest few and some others. In cell 1 r²SCAN also started from low sites found there for W, In and Mo. In cell 2 r²SCAN also started from low sites found there for Ni, In and Rh. The guest replaces no atom, so a slow reaction with the film could end lower. A charge has values only if r²SCAN leaves no loose electron, hole or spin in the film in at least half of the cells, though the film's own bonds may take up or give a pair of electrons. A level under 0 or over the gap lies in a band. Two of the film's atoms count as bonded up to 0.33 Å over their covalent radii's sum, unless both are Si, Ge, B or P and they share two or more N, O or C neighbours. A bond is listed as broken or made only if their distance also changes by over 0.5 Å, and a metal's contacts with metals, Si or Ge aren't listed.", "stablest_charge_at_mid-gap": {"r²SCAN": "+2", "r²SCAN+rVV10": "+2", "PBEsol": "+2", "HSE06": "+2", "DD-PBE0": "+2"}, "its_mean_energy_of_solution_eV": {"from_its_crystal": {"r²SCAN": 0.69, "r²SCAN+rVV10": 0.46, "PBEsol": 0.81}, "from_the_free_atom": {"r²SCAN": -0.38, "r²SCAN+rVV10": -0.87, "PBEsol": -0.38, "HSE06": -0.46, "DD-PBE0": -1.16}}, "mean_charge_levels_over_the_valence_edge_eV": {"r²SCAN": {"+2/0": 2.76}, "r²SCAN+rVV10": {"+2/0": 2.75}, "PBEsol": {"+2/0": 2.26}, "HSE06": {"+2/0": 3.6}, "DD-PBE0": {"+2/0": 5.0}}, "methods_agree_on": {"the_stablest_charge": true, "the_sign_from_its_crystal": true, "the_sign_from_the_free_atom": true}, "by_charge": {"0": {"mean_from_its_crystal_eV": {"r²SCAN": 1.57, "r²SCAN+rVV10": 1.4, "PBEsol": 1.42}, "mean_from_the_free_atom_eV": {"r²SCAN": 0.49, "r²SCAN+rVV10": 0.07, "PBEsol": 0.22, "HSE06": 0.98, "DD-PBE0": 0.91}, "r²SCAN_lowest_sites": {"cell 1": {"from_its_crystal_eV": 1.94, "film's_bonds_changed": {"made": {"Al–O": 1}}, "neighbours_Å": "O 2.42, O 2.61, Al 2.65", "guest's_Bader_charge_e": 0.13, "cell's_moment_μB": 0, "highest_filled_level": {"over_the_film's_valence_edge_eV": 1.98, "share_on_the_guest": 0.46}, "atoms_within_3.6_Å_of_the_guest_xyz": "O 1.90 -0.43 -1.43; O -0.65 -0.87 -2.37; Al -0.06 1.52 2.17; O 1.05 2.31 -1.05; O 0.84 -2.64 -0.49; O -2.57 -1.07 -0.69; Si 2.22 -1.73 -0.57; O -2.53 1.74 -0.17; O -1.26 0.31 2.85; O 1.44 2.31 1.60; Si -1.76 -1.88 -1.87; Si -3.27 0.31 -0.09; Si 2.07 2.67 0.19; Al 2.55 1.07 -2.12; O 3.04 -1.53 0.78; Al -0.37 3.00 -1.78"}, "cell 2": {"from_its_crystal_eV": 1.19, "film's_bonds_changed": {"broken": {"Si–O": 1}, "made": {"Al–O": 1, "Si–O": 1}}, "neighbours_Å": "O 2.12, Al 2.61, O 2.67", "guest's_Bader_charge_e": 0.14, "cell's_moment_μB": 0, "highest_filled_level": {"over_the_film's_valence_edge_eV": 1.69, "share_on_the_guest": 0.41}, "atoms_within_3.6_Å_of_the_guest_xyz": "O 0.41 -0.43 -2.03; Al 1.10 0.22 2.36; O -0.77 -2.49 0.56; O -1.19 2.80 0.34; O 0.48 -1.55 2.70; Si 0.47 -2.74 1.54; O 0.67 2.10 2.35; Al 0.38 3.16 0.84; Al 1.99 0.11 -2.63; O 1.85 -2.95 0.79"}}}, "+1": {"mean_from_its_crystal_eV": {"r²SCAN": 1.16, "r²SCAN+rVV10": 0.96, "PBEsol": 1.18}, "mean_from_the_free_atom_eV": {"r²SCAN": 0.09, "r²SCAN+rVV10": -0.37, "PBEsol": -0.02, "HSE06": 0.32, "DD-PBE0": -0.03}, "r²SCAN_lowest_sites": {"cell 1": {"from_its_crystal_eV": 1.16, "charge_correction_in_that_eV": 0.2, "film's_bonds_changed": {"broken": {"Al–O": 2, "Si–O": 1}, "made": {"Al–O": 2, "Si–O": 1}}, "neighbours_Å": "O 2.27, O 2.35, O 2.52, O 2.62", "guest's_Bader_charge_e": 0.83, "cell's_moment_μB": 1.0, "guest's_Hirshfeld_moment_μB": 0.47, "highest_filled_level": {"over_the_film's_valence_edge_eV": 2.56, "share_on_the_guest": 0.46}, "lowest_empty_level": {"over_the_film's_valence_edge_eV": 3.47, "share_on_the_guest": 0.36}, "atoms_within_3.6_Å_of_the_guest_xyz": "O -0.23 1.91 1.21; O 2.04 -0.37 1.10; O 0.38 2.07 -1.37; O 0.96 -2.36 -0.61; O 0.45 -1.95 2.22; O -3.01 -0.07 -0.19; Al 0.77 2.97 0.14; O -1.67 0.55 -2.54; Si -0.33 1.53 -2.72; Al -0.79 -2.96 -0.86; O -2.12 -0.96 2.21; Al 2.12 -2.27 0.93; Si -1.13 -2.28 2.07; O -1.76 -1.93 -2.00; O 0.59 0.21 -3.24; Si -0.16 1.85 2.86; O -1.48 -3.01 0.70; O 2.49 2.39 0.48; Al -0.88 -0.98 -3.25; O 0.60 0.62 3.43; Al 1.74 -0.65 3.03; Al 3.19 0.97 1.35"}, "cell 2": {"from_its_crystal_eV": 1.16, "charge_correction_in_that_eV": 0.24, "film's_bonds_changed": {"broken": {"Al–O": 1, "Si–O": 1}, "made": {"Si–O": 1}}, "neighbours_Å": "O 2.38, O 2.44, O 2.69", "guest's_Bader_charge_e": 0.84, "cell's_moment_μB": 1.0, "guest's_Hirshfeld_moment_μB": 0.55, "highest_filled_level": {"over_the_film's_valence_edge_eV": 2.22, "share_on_the_guest": 0.53}, "lowest_empty_level": {"over_the_film's_valence_edge_eV": 3.17, "share_on_the_guest": 0.46}, "atoms_within_3.6_Å_of_the_guest_xyz": "O -0.01 -1.48 -1.86; O -2.17 -0.87 -0.68; O 0.89 1.60 -1.97; O 0.22 -1.48 2.45; O 2.08 0.20 2.09; O 1.38 2.50 1.01; O 1.12 -2.83 0.16; O 2.94 0.87 -0.31; Si 2.58 1.40 1.16; Al -1.73 -1.26 -2.34; Si 0.99 -2.68 -1.44; O -1.27 2.64 1.36; O -1.39 0.50 -2.94; Si -3.36 -0.02 -0.08; Al 0.12 -3.09 1.59; Si 0.09 1.18 -3.29; O -3.11 1.59 -0.18; Si 0.05 3.43 0.95; O -3.22 -0.04 1.56; Si 1.80 -1.14 2.89"}}}, "+2": {"mean_from_its_crystal_eV": {"r²SCAN": 0.69, "r²SCAN+rVV10": 0.46, "PBEsol": 0.81}, "mean_from_the_free_atom_eV": {"r²SCAN": -0.38, "r²SCAN+rVV10": -0.87, "PBEsol": -0.38, "HSE06": -0.46, "DD-PBE0": -1.16}, "r²SCAN_lowest_sites": {"cell 1": {"from_its_crystal_eV": 0.53, "charge_correction_in_that_eV": 0.86, "film's_bonds_changed": {"broken": {"Al–O": 6, "Si–O": 1}, "made": {"Al–O": 6, "Si–O": 1}}, "neighbours_Å": "O 2.24, O 2.27, O 2.30, O 2.36, O 2.55", "guest's_Bader_charge_e": 1.39, "cell's_moment_μB": 0, "atoms_within_3.6_Å_of_the_guest_xyz": "O 1.70 -0.40 1.39; O 0.13 1.99 -1.10; O -0.66 1.71 1.39; O 0.45 -2.28 -0.39; O -0.70 0.03 -2.45; Al 0.31 2.93 0.39; Si -0.06 1.53 -2.63; Al 1.68 -2.32 1.24; O 0.08 -2.05 2.36; O -3.13 -0.29 0.12; O 2.06 2.28 0.76; Al -1.22 -3.14 -0.65; Al 2.90 1.02 1.70; O 2.44 -1.30 -2.17; Si -0.56 1.71 3.04; Al 1.39 -2.71 -1.82; O -2.25 -2.13 -1.75"}, "cell 2": {"from_its_crystal_eV": 0.85, "charge_correction_in_that_eV": 1.07, "film's_bonds_changed": {"broken": {"Al–O": 4, "Si–O": 1}, "made": {"Al–O": 2, "Si–O": 1}}, "neighbours_Å": "O 2.20, O 2.24, O 2.35, O 2.35, O 2.45, O 2.51", "guest's_Bader_charge_e": 1.42, "cell's_moment_μB": 0, "atoms_within_3.6_Å_of_the_guest_xyz": "O -0.43 2.14 -0.29; O 1.29 -1.83 0.06; O -0.88 1.07 1.89; O -0.64 -1.18 -1.93; O 1.48 0.21 -1.94; O -1.85 -1.65 0.36; Si -2.09 -1.61 -1.26; Si -0.77 2.57 1.26; Si 0.69 -0.89 -2.82; O -0.17 -1.20 2.79; Al 2.80 -1.11 0.61; Si -1.20 0.00 3.06; O 3.28 0.45 -0.03; Si 0.75 -3.36 -0.06; O 2.57 -0.69 2.30; O -3.08 -0.52 -1.78"}}}}, "run_times": ["the guest's starting places, by geometry alone, 2 runs: 7 to 9 s each on 4 vCPUs (AMD EPYC 9755).", "relaxations with a learned potential, and not DFT, 12 runs (113 atoms): 4 to 18 s each on one shared H100.", "relaxations at each charge, in r²SCAN at the searches' cutoff, in our DFT code, 2 runs (113 atoms): 57 to 60 s each on one H100.", "relaxations at each charge, in r²SCAN at the searches' cutoff, in our DFT code, 8 runs (113 atoms): 154 to 420 s each on 4 vCPUs (AMD EPYC 9755).", "relaxations of the film with the guest taken out, in r²SCAN at the searches' cutoff, in our DFT code, 4 runs (112 atoms): 121 to 414 s each on 4 vCPUs (AMD EPYC 9755).", "single points in r²SCAN, with the search for lower states, in our DFT code, 3 runs (112 atoms): 46 to 124 s each on 8 vCPUs (AMD EPYC 9755).", "single points in r²SCAN, then r²SCAN+rVV10, then PBEsol, with the search for lower states, in our DFT code, 8 runs (112 to 113 atoms): 40 to 196 s each on 8 vCPUs (AMD EPYC, AMD EPYC 9755).", "single points in HSE06, then DD-PBE0, with the search for lower states, in our DFT code, 2 runs (112 atoms): 13 to 15 s each on one H200.", "single points in HSE06, then DD-PBE0, with the search for lower states, in our DFT code, 6 runs (113 atoms): 14 to 26 s each on one H100.", "the free atom in r²SCAN, in our DFT code (1 atoms): 21 s on 8 vCPUs (AMD EPYC).", "the free atom in r²SCAN+rVV10, in our DFT code (1 atoms): 33 s on 8 vCPUs (AMD EPYC).", "the free atom in PBEsol, in our DFT code (1 atoms): 8 s on 8 vCPUs (AMD EPYC).", "the free atom in HSE06, in our DFT code (1 atoms): 29 s on 8 vCPUs (AMD EPYC).", "the free atom in DD-PBE0, in our DFT code (1 atoms): 57 s on 8 vCPUs (AMD EPYC 9755).", "the guest's own crystal, relaxed in r²SCAN, in our DFT code (2 atoms): 21 s on 8 vCPUs (AMD EPYC).", "the guest's own crystal, relaxed in r²SCAN+rVV10, in our DFT code (2 atoms): 26 s on 8 vCPUs (AMD EPYC).", "the guest's own crystal, relaxed in PBEsol, in our DFT code (2 atoms): 16 s on 8 vCPUs (AMD EPYC)."]}